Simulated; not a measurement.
{"formula": "Pb", "space_group": "Fm-3m", "property": "the elastic constants, and the bulk, shear and Young's moduli", "method": {"name": "small strains, starting from the crystal as relaxed in MS2", "program": "VASP 6.6.1", "run_in": "MS2", "as_run": ["VASP strained the relaxed crystal, in MS2."], "in_general": "The cell is strained slightly along each independent direction, its atoms are relaxed, and the elastic constants are read from the stresses, in the ground state's own method and magnetic order. The moduli are Hill's means for a dense polycrystal at 0 K. They say how a perfect crystal gives at first, and nothing of when it yields or breaks. Our DFT code, VASP or ABINIT gives the forces and stresses, and our own scripts fit the constants to them. Outside our DFT code they also relax the atoms, and they correct VASP's stress for its cutoff."}, "notes": ["VASP strained the relaxed crystal, in MS2."], "caution": "Some of these results are doubtful; see the notes after them.", "structure": {"cell": {"a": 4.914}, "sites": [["Pb", "4a", 0, 0, 0]], "relaxed_in": "MS2", "starting_structure": "a measured one from the Crystallography Open Database"}, "values": {"bulk_modulus_in_GPa": 50, "shear_modulus_in_GPa": 13, "Young's_modulus_in_GPa": 36}, "notes_on_the_results": {"notes": ["Elastic constants in GPa (atoms relaxed under strains of about 2%): C₁₁ = 58.6, C₁₂ = 45.5, C₄₄ = 20.7.", "A polycrystal, by Hill's mean: bulk modulus 49.9 GPa, shear modulus 13.0 GPa, Young's modulus 36.0 GPa, Poisson's ratio 0.38. The crystal is so anisotropic that the mean is only a rough guide, since Reuss's and Voigt's bounds put the shear modulus between 11.1 and 15.0 GPa."]}, "run_times": {"this_calculation": ["The learned potential PET-OMat, finite-difference Hessian to precondition DFT's relaxation, 2 runs (1 atom): 1 s each on 4 vCPUs (AMD EPYC).", "VASP, MS2 relaxation in a fixed cell for the elastic constants, 2 runs (1 atom, 24×24×24 k-mesh, 1 step): 2.3 to 2.6 min each on 16 vCPUs (AMD EPYC).", "Together these used 78 vCPU-minutes."]}}